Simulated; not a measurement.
{"formula": "BaPm2PdO5", "space_group": "P4/mbm", "property": "relaxed structure and formation energy", "method": {"name": "r²SCAN", "program": "our DFT code", "known_error": "On compounds of trivalent lanthanides with 4f in the core in our tests, it missed measured volumes by 1.5% and five formation enthalpies by 0.1 eV per atom on average. Its competing phases and elements may have used any of our builds. Put on one zero, their energies agreed within 0.13 meV per atom in nine of ten, but about one magnetic run in fifty ended in another state."}, "notes": ["A learned potential took the relaxation's first steps, and DFT finished it. No distortion of lower symmetry was looked for, except any that an order of spins or orbitals brings, so the crystal may be unstable against one.", "The hull is built from a list of measured and predicted phases of these elements, in the same method. Most of those were relaxed by a learned potential and then loosely by DFT, which in a few left the potential's cell as it was.", "The density takes Pm's mass number as 145.", "A label such as O1 counts that element's sites, in the structure's order.", "Our list of phases has no other structure of this formula, so none was compared.", "Pm is calculated as trivalent, with its 4f electrons held in the core, so their moment and levels are left out. Its PAW file is pslibrary's, regenerated with an added f projector that was set by agreement with VASP.", "Holding 4f in the core leaves false steps in formation energy from one lanthanide to the next. In our tests against measurement, and relative to La₂O₃, the sesquioxides in plain r²SCAN are bound too weakly by 0.4 eV for each Pr, 0.25 for Nd and 0.1 for Sm, and too strongly by up to 0.1 for Tb to Er and 0.2 for Tm. Gd's and Lu's, with 4f in the valence, are 0.15 and 0.2 too weak on that scale. The steps are smaller in alloys. The energy above the hull mostly cancels these steps. A frozen 4f shell overstates the lanthanides' contraction. In our r²SCAN tests against measured cells, insulators' volumes were typically 2% too large with Pr or Nd and 1 to 2% too small with Dy to Tm, against 0.5% too large with Y, La or Lu.", "Promethium has no stable isotope, so this crystal is radioactive.", "The gap in r²SCAN is usually too narrow, but the 4f levels that are left out, above all Pr's and Tb's, can really lie inside a wide gap, and make the real one narrower still."], "values": {"formation_energy_eV_per_atom": -2.891, "energy_above_hull_meV_per_atom": 0, "band_gap_eV": 2.67, "gap_is_direct": false, "least_direct_gap_eV": 2.75, "density_g_per_cm3": 7.66, "volume_Å3_per_atom": 14.78, "magnetic_order_without_4f_moments": "none", "dimensions_of_bonding": 3, "is_polar": false, "nearest_neighbours_Å": {"Pd–O": 2.0, "Pm–O": 2.3, "Ba–O": 2.95}, "neighbours": {"Ba": "10 O (2 at 2.95 and 8 at 2.99 Å)", "Pm": "8 O (2 at 2.30, 2 at 2.48 and 4 at 2.57 Å)", "Pd": "4 O at 2.00 Å [PdO₄ square, angles 84 to 96°]", "O1": "4 Pm at 2.48 Å and 2 Ba at 2.95 Å", "O2": "1 Pd at 2.00 Å, 3 Pm (1 at 2.30 and 2 at 2.57 Å) and 2 Ba at 2.99 Å"}, "shortest_distances_of_other_pairs_Å": {"Pm–Pm": 3.28, "Ba–Pd": 3.36, "Pm–Pd": 3.38, "Ba–Pm": 3.86}, "lowest_mixture_of_other_formulas": [{"formula": "Pm2O3", "space_group": "Ia-3", "share_of_atoms": 0.417, "formation_energy_eV_per_atom": -3.675, "structure_is_from": "the Materials Project"}, {"formula": "Ba2PdO3", "space_group": "Immm", "share_of_atoms": 0.333, "formation_energy_eV_per_atom": -2.196, "structure_is_from": "the Materials Project"}, {"formula": "Pm2Pd2O5", "space_group": "P4_2/m", "share_of_atoms": 0.25, "formation_energy_eV_per_atom": -2.373, "structure_is_by_analogy": true}], "energy_above_that_mixture_meV_per_atom": -35}, "structure": {"cell": {"a": 6.711, "c": 5.906}, "sites": [["Ba", "2a", 0, 0, 0], ["Pm", "4h", 0.1726, 0.6726, 0.5], ["Pd", "2d", 0, 0.5, 0], ["O", "2b", 0, 0, 0.5], ["O", "8k", 0.3593, 0.8593, 0.2518]], "relaxed_in": "r²SCAN", "before_relaxation": {"source": "a guess, made by putting other elements into another crystal's structure, and relaxing or resizing it with learned potentials", "space_group": "P4/mbm", "cell": {"a": 6.701, "c": 5.92}, "sites": [["Ba", "2a", 0, 0, 0], ["Pm", "4h", 0.1746, 0.6746, 0.5], ["Pd", "2d", 0, 0.5, 0], ["O", "2b", 0, 0, 0.5], ["O", "8k", 0.3603, 0.8603, 0.253]]}}, "notes_on_the_results": {"notes": ["Through its 10 O, Ba shares faces with 8 Pm, edges with 4 Ba and 4 Pd, and corners with 2 Ba and 8 Pm. Through its 8 O, Pm shares faces with 4 Ba and 5 Pm, edges with 2 Pd, and corners with 4 Ba, 2 Pm and 2 Pd. Through its 4 O, Pd shares edges with 4 Ba and 4 Pm, and corners with 4 Pm.", "The formation energy is relative to bcc Ba, double hcp Pm, fcc Pd (ferromagnetic in r²SCAN, unlike the real metal; the moments lower that metal by about 10 meV per Pd atom) and O₂ molecules.", "The relaxed crystal is itself among the listed phases, one built by analogy with a form of BaSm₂PdO₅.", "No moments survive from a start with parallel spins.", "The band gap is indirect, from Z to a point near k = (0.28, 0.26, 0.5). The least direct gap lies at a point near k = (0.22, 0.22, 0.42). Here k is in the reciprocal axes of the conventional cell."]}, "run_times": {"relaxation_and_ground_state": ["The learned potential PET-OMat, first guess at the structure, which DFT may not use (18 atoms): 7 s on 4 vCPUs (AMD EPYC).", "Our DFT code, r²SCAN single point, 2 runs (18 atoms): 18 s (36 k-points, spin-polarised) and 32 s (144 k-points) on 4 vCPUs (Intel Xeon).", "Our DFT code, r²SCAN relaxation (18 atoms, 36 k-points, 5 steps): 15 s on 4 vCPUs (Intel Xeon).", "Our DFT code, r²SCAN single point with band energies, 3 runs (18 atoms, 36 k-points): from 25 s (bands at 20 k-points) to 37 s (bands at 44 k-points) on 4 vCPUs (Intel Xeon), summing to 92 s.", "Together these used 11 vCPU-minutes."]}}